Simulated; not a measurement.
{"formula": "BaNi(SO4)2", "space_group": "C2/m", "property": "surface energy and band edges", "of": {"face": "(1 0 0)", "termination": "O, with O at 0.58 Å beneath it as cut"}, "method": {"name": "r²SCAN+U (U = 2.4 eV on Ni) on a slab, with HSE06 for the band edges that are marked so", "program": "dft", "known_error": "Magnets with a gap are untested, and on ten faces of other crystals ionisation energies were on average 0.8 eV too low in r²SCAN and 0.4 eV off in HSE06, and up to 1.7 and 1.1 too low. No slab in those tests had a U."}, "notes": ["The slab was started in the crystal's magnetic order, and no other was tried at the face.", "The band edges are the crystal's own, and leave out the face's states in the gap.", "The moments are sizes, for each element's outermost atoms, however deep those lie. Each is within a sphere whose radius is about 0.4 of its atom's shortest bond, so a change in that bond at the face changes the value by that alone.", "The cut isn't flat, but goes round some atoms.", "The cut breaks 5.0 Ba–O (2.82 Å) and 5.0 Ni–O (2.01 Å) bonds per nm², for the two new faces together.", "With a U, the d or f electrons at a face may have several states, and no other was sought.", "The slab is bare and stoichiometric. A learned potential (PET-OMat) chose its cut and starting positions, from which r²SCAN+U relaxed it, with its middle held. A reconstruction may have been missed.", "The remaining notes are on the crystal's structure and ground state.", "In our tests on oxides of divalent Mn or Ni, the gap in r²SCAN with a U was mostly too narrow, by up to 1.8 eV.", "r²SCAN+U can choose the wrong magnetic order, or give one to a crystal that really has none."], "structure": {"cell": {"a": 8.174, "b": 5.219, "c": 7.735, "beta": 95.56}, "sites": [["Ba", "2a", 0, 0, 0], ["Ni", "2c", 0, 0, 0.5], ["S", "4i", 0.375, 0, 0.7051], ["O", "4i", 0.2444, 0, 0.5641], ["O", "4i", 0.3157, 0, 0.8813], ["O", "8j", 0.02, 0.268, 0.3053]], "relaxed_in": "r²SCAN+U (U = 2.4 eV on Ni)", "starting_structure": "a calculated one from the Alexandria database", "slab": {"atoms": 120, "thickness_A": 20.3, "surface_cell": {"a": 9.33, "b": 9.33, "gamma": 68.0}}}, "values": {"surface_energy_J_per_m2": 0.45, "ionisation_energy_eV": 8.07, "electron_affinity_eV": 3.59, "ionisation_energy_hse06_eV": 8.83, "electron_affinity_hse06_eV": 3.08, "gap_at_face_eV": 3.54, "filled_surface_states_above_valence_top_eV": 0.3, "empty_surface_states_below_conduction_bottom_eV": 0.65, "tensile_surface_stress_averaged_over_directions_N_per_m": 0.8, "outer_atoms_move_out_from_slab_middle_A": {"O": 0.04}, "moment_within_spheres_of_topmost_atoms_μB": {"Ni": 1.71}, "their_moment_within_spheres_in_the_crystal_μB": {"Ni": 1.74}}, "ground_state": {"method": "r²SCAN+U", "program": "dft", "energy_above_hull_meV_per_atom": 16, "magnetic_order": "antiferromagnetic"}, "notes_on_the_results": {"notes": ["Another cut of this face gives 0.45 J/m²."]}, "run_times": {"this_property": ["The learned potential PET-OMat, first guess at the structure, which DFT may not use (24 atoms): 9 s on 4 vCPUs (AMD EPYC).", "The learned potential PET-OMat, screening and relaxations of candidate slabs, 4 runs: from 2.5 min (at most 96 atoms, 1 face) to 16 min (at most 96 atoms, 11 faces) on 16 vCPUs (AMD EPYC), summing to 30 min.", "r²SCAN+U relaxation in a fixed cell, 8 runs (4 k-points, spin-polarised, cell with vacuum): from 51 s (72 atoms, 7 steps) to 7.2 min (144 atoms, 7 steps) on 16 vCPUs, summing to 25 min.", "r²SCAN+U single point, 15 runs (spin-polarised): from 13 s (24 atoms, 54 k-points) to 11 min (144 atoms, 9 k-points, cell with vacuum) on 16 vCPUs, summing to 39 min.", "r²SCAN+U single point with band energies, 5 runs (spin-polarised): from 11 s (24 atoms, 32 k-points, bands at 1 k-point) to 27 min (144 atoms, 9 k-points, bands at 17 k-points, cell with vacuum) on 16 vCPUs, summing to 48 min.", "r²SCAN+U single point with band energies (24 atoms, 16 k-points, bands at 1 k-point, spin-polarised): 34 s on 4 vCPUs (Intel Xeon).", "HSE06 single point (24 atoms, 16 k-points, spin-polarised): 44 s on 16 vCPUs (AMD EPYC).", "HSE06 single point, 4 runs (4 k-points, spin-polarised, cell with vacuum): from 3.6 min to 7.8 min (both of those: 72 atoms) on 16 vCPUs, summing to 24 min.", "Together these used 44 vCPU-hours.", "These runs were for 4 cuts of its faces together."]}}